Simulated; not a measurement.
{"formula": "LaBiO2Br2", "space_group": "P4mm", "property": "spin–orbit splittings at the band edges", "method": {"name": "r²SCAN with spin–orbit coupling", "program": "dft", "known_error": "In our tests on 11 semiconductors with no atom heavier than tellurium, r²SCAN's split-off energies were typically 5% under the measured ones (in Carrier and Wei, arXiv:cond-mat/0403409), while its gaps are usually too narrow, and its spin splittings have had only one test against measurement (Sakano et al., arXiv:1205.3005)."}, "notes": ["The bands, and so the gap, were made self-consistent with spin–orbit coupling, with no atom moved.", "Coordinates of k are in the reciprocal axes of the conventional cell.", "The remaining notes are on the crystal's structure and ground state.", "Without spin–orbit coupling, a wide gap in r²SCAN+rVV10 of an oxide of Bi is typically within about 10% of the measured edge of absorption.", "With spin–orbit coupling a gap in r²SCAN+rVV10 is usually too narrow, so it needn't be nearer the real one than the gap without."], "caution": "Some of these results are doubtful; see the notes after them.", "values": {"r²SCAN_gap_without_the_coupling_eV": 2.53, "r²SCAN_gap_with_the_coupling_eV": 2.12, "valence_top_at": "near k = (0.5, 0.04, 0.5)", "conduction_bottom_at": "near k = (0.02, 0, 0.5)", "valence_spin_splitting_meV": 30, "valence_spin_splitting_coefficient_α_eV_Å": 0.24, "conduction_spin_splitting_meV": 60, "conduction_spin_splitting_coefficient_α_eV_Å": 0.93}, "structure": {"cell": {"a": 4.038, "c": 7.691}, "sites": [["La", "1a", 0, 0, 0], ["Bi", "1b", 0.5, 0.5, 0.3176], ["O", "2c", 0.5, 0, 0.168], ["Br", "1a", 0, 0, 0.5275], ["Br", "1b", 0.5, 0.5, 0.8157]], "relaxed_in": "r²SCAN+rVV10", "starting_structure": "a calculated one from the Open Quantum Materials Database"}, "ground_state": {"method": "r²SCAN+rVV10", "program": "dft", "energy_above_hull_meV_per_atom": 25, "magnetic_order": "none"}, "notes_on_the_results": {"notes": ["Without the coupling, the valence edge at R has three levels within 452 meV. With it, the second pair of levels there lies 354 meV lower than the first, and the third 642 meV lower. The closest fit to one threefold level has a split-off energy of 352 meV. That doesn't count as a value, since levels so far apart may be unrelated, and fit by chance.", "Without the coupling, the conduction edge isn't a threefold level that lies clear of the other bands, so it gets no split-off energy.", "Spins at the valence edge: the band's two branches lie 30 meV apart. The edge lies 0.065 Å⁻¹ from R, where time reversal makes them meet, and 5.2 meV higher than the band there. Near R they part by 2αk, with a linear coefficient α of 0.24 eV Å along [0 1 0], 0.13 along [1 0 0], and next to nothing at right angles to both. The spins circle round the point at right angles to k, in Rashba's pattern. Their component along any one axis makes up at most 76% of their squared length, with each direction of k weighted by its splitting squared. The points that are equivalent to it, or nearly, have other axes, and over them all the share is 50%. Rashba's pattern makes up 93% of the spins' squared length, with the same weights.", "Spins at the conduction edge: the band's two branches lie 60 meV apart. The edge lies 0.032 Å⁻¹ from Z, where time reversal makes them meet, and 16 meV lower than the band there. Near Z they part by 2αk, with a linear coefficient α of 0.93 eV Å across [0 0 1] and next to nothing along it. The spins circle round the point at right angles to k, in Rashba's pattern. Their component along any one axis makes up at most 50% of their squared length, with each direction of k weighted by its splitting squared. Rashba's pattern makes up 100% of the spins' squared length, with the same weights.", "The remaining notes are on the crystal's structure and ground state.", "The crystal's strongest bonds, judged by their lengths, formed layers before its relaxation, and now form a three-dimensional network.", "The crystal lies 25 meV per atom above another structure of this formula, one from our own calculations in space group P2_1/m."]}, "run_times": {"this_property": ["r²SCAN single point, 2 runs (6 atoms): 4 s (64 k-points) and 11 s (294 k-points) on 4 vCPUs.", "r²SCAN single point with band energies, 2 runs (6 atoms, 64 k-points): 6 s (bands at 15 k-points) and 12 s (bands at 65 k-points) on 4 vCPUs.", "r²SCAN+SOC single point with band energies (6 atoms, 64 k-points, with a search for the band edges over many further k-points): 17 s on 16 vCPUs (Intel Xeon).", "Together these used 6.7 vCPU-minutes."]}}